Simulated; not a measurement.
{"material": "ScRh on c-BN(001)", "family": "contacts to nitride semiconductors", "design": {"semiconductor": "c-BN", "face": "(001)", "contact": "ScRh"}, "name": "ScRh on c-BN(001)", "semiconductor": "c-BN", "semiconductor_face": "(001)", "contact": "ScRh", "contact_structure": "relaxed from COD 2310892", "contact_space_group": "Pm-3m", "spin": "none, so any magnetic order is left out", "terminating_element": null, "segregated_element": null, "method": "Periodic cells of alternating semiconductor and contact, each with two interfaces and its own orientation of the contact, which takes the strain. The learned potential PET-MAD chose each cell's endings and arrangement. Our DFT code then relaxed all but the semiconductor's middle in r²SCAN (PAW, 480 eV). A barrier joins r²SCAN's Fermi level to the bulk's HSE06 band edges through the electrostatic potential in that middle, with spin–orbit coupling in the valence edge. It and the interface energy are means of the cell's two interfaces. The interface energy is against the bulk semiconductor and the strained contact, whose strain energy is the learned potential's, at the chemical potentials given, which are in the middle of any range that is left free, and against the pure element for any added atoms. That with no reservoir has each cell at the potentials that favour it least, of those that the two crystals allow. A relaxation has settled once its forces are under 0.12 eV/Å and the next step promises under 0.03 eV, or once they are under 0.35 eV/Å and two steps have gained under 0.03 eV.", "check_against_measurements": {"summary": "This method failed its comparison with measurements on such contacts. Against published electron barriers of 13 contacts on GaN and AlN, it was 1.16 eV off (root mean square), though studies of n-type and p-type layers differ by more than that among themselves. Within one study, the difference between two contacts was 1.00 eV off, which is worse than the 0.42 eV of predicting none. AlGaN₂, BN, most compounds and interface energies are unchecked. That comparison came before the search was made to favour stoichiometric faces, and a rerun of most of its cases was still worse than predicting none. The calculated gaps of GaN and AlN are 3.15 and 5.61 eV, against a measured 3.43 (Liu et al., MRS Proceedings) and 6.02 (Physical Review B 82, 075208, 2010). So these values are this method's, and aren't known to be a real contact's.", "properties": {}}, "notes": ["with one cell, the barrier is that of the arrangement found, and another search could give a different one", "every interface is clean and at 0 K; the search lets the outer 3 to 4 Å of each crystal mix, which for a reactive metal can take up most or all of the contact, as that may be only 11 Å thick", "the search is short and can miss the lowest arrangement, and the barriers have no image lowering or band bending", "the k-mesh is shifted to leave out the zone's centre, so states at a band's very edge aren't sampled; a negative barrier means that the Fermi level lies in the band, and its size is rough", "VASP supplied the band edges' small steps from the k-mesh to the true extrema, and the spin–orbit shift", "in choosing the cells, any more or less N than a stoichiometric face has was priced at whichever end of the semiconductor's range of chemical potentials favours it least"], "electron_barrier_eV": 3.23, "hole_barrier_eV": 2.56, "hse06_band_gap_eV": 5.78, "interface_energy_J_per_m2": 3.03, "interface_energy_with_no_reservoir_J_per_m2": 4.07, "values_are": "means over the cells", "cells_without_a_result": 0, "barrier_standard_error_eV": 0.27, "barrier_standard_error_is": "from the 0.27 eV by which such a contact's cells usually scatter", "chemical_potentials_against_the_elements_eV": {"B": -1.32, "N": -1.32, "Sc": -1.09, "Rh": -1.09}, "cells": [{"contact_face": "(100)", "contact_strains_percent": [0.7, 0.7], "area_angstrom2": 52.2, "formula": "B74N75Rh20Sc25", "electron_barrier_eV": 3.23, "hole_barrier_eV": 2.56, "interface_energy_J_per_m2": 3.03, "rough_electron_barriers_at_the_semiconductors_upper_and_lower_faces_from_the_field_in_its_middle_eV": [3.41, 3.04], "k_mesh": [4, 4, 1], "largest_force_eV_per_angstrom": 0.324, "relaxation_settled": true, "thickest_mixed_layer_angstrom": 0.0, "contact_atoms": 45, "contact_atoms_over_3.6_angstrom_from_the_semiconductors": 26, "structure_from_the_learned_potential": {"lattice_angstrom": [[5.11, 5.11, 0.0], [-5.11, 5.11, 0.0], [-1.46, 3.308, 32.163]], "species": ["Sc", "Sc", "Sc", "Sc", "Sc", "Rh", "Rh", "Rh", "Rh", "Rh", "Sc", "Sc", "Sc", "Sc", "Sc", "N", "N", "B", "N", "N", "N", "N", "B", "B", "B", "B", "B", "B", "B", "B", "N", "N", "N", "N", "N", "N", "N", "N", "B", "B", "B", "B", "B", "B", "B", "B", "N", "N", "N", "N", "N", "N", "N", "N", "B", "B", "B", "B", "B", "B", "B", "B", "N", "N", "N", "N", "N", "N", "N", "N", "B", "B", "B", "B", "B", "B", "B", "B", "N", "N", "N", "N", "N", "N", "N", "N", "B", "B", "B", "B", "B", "B", "B", "B", "N", "N", "N", "N", "N", "N", "N", "N", "B", "B", "B", "B", "B", "B", "B", "B", "N", "N", "N", "N", "N", "N", "N", "N", "B", "B", "B", "B", "B", "B", "B", "B", "N", "N", "N", "N", "N", "N", "N", "N", "B", "B", "B", "B", "B", "B", "B", "B", "N", "N", "N", "N", "N", "N", "N", "N", "B", "B", "B", "B", "B", "B", "B", "B", "N", "N", "N", "N", "B", "N", "Sc", "Sc", "Sc", "Sc", "Sc", "Rh", "Rh", "Rh", "Rh", "Rh", "Sc", "Sc", "Sc", "Sc", "Sc", "Rh", "Rh", "Rh", "Rh", "Rh", "Sc", "Sc", "Sc", "Sc", "Sc", "Rh", "Rh", "Rh", "Rh", "Rh"], "cartesian_positions_angstrom": [[1.347, 1.955, -12.921], [2.38, 5.057, -12.916], [-0.648, 6.057, -12.906], [0.352, 9.117, -12.888], [-1.703, 3.004, -12.854], [-2.689, 5.048, -11.395], [-1.705, 8.105, -11.42], [-0.681, 0.893, -11.404], [0.342, 4.048, -11.394], [1.394, 7.147, -11.169], [2.436, 4.895, -9.692], [-0.701, 6.214, -9.613], [1.336, 1.724, -9.596], [0.11, 9.113, -9.49], [-1.664, 3.269, -9.444], [-2.093, 7.687, -8.654], [-0.065, 2.586, -8.484], [1.328, 7.064, -8.338], [-3.85, 5.102, -8.166], [3.831, 5.128, -8.136], [-1.288, 5.009, -8.103], [1.255, 5.48, -8.074], [-2.572, 5.093, -7.344], [-0.01, 0.043, -7.313], [-2.425, 7.691, -7.268], [-0.032, 5.127, -7.262], [2.597, 5.171, -7.256], [-0.018, 2.579, -7.127], [0.262, 7.625, -7.083], [2.303, 7.617, -7.054], [2.546, 3.826, -6.386], [-2.55, 6.426, -6.384], [0.0, 8.924, -6.337], [-2.57, 3.808, -6.325], [0.003, 1.299, -6.319], [0.018, 3.842, -6.309], [-0.032, 6.392, -6.274], [2.593, 6.382, -6.253], [1.294, 1.295, -5.438], [-1.271, 8.934, -5.429], [1.293, 3.825, -5.419], [-1.293, 6.404, -5.411], [-1.283, 3.835, -5.41], [-3.838, 3.835, -5.395], [-1.256, 1.286, -5.381], [1.274, 6.369, -5.366], [-3.83, 5.12, -4.525], [1.288, 2.556, -4.516], [-1.293, 5.116, -4.52], [3.847, 5.102, -4.519], [-1.289, 7.673, -4.51], [1.284, 5.096, -4.506], [1.281, 7.659, -4.497], [-1.267, 2.562, -4.497], [5.115, 5.11, -3.608], [0.01, 2.559, -3.606], [-2.548, 2.557, -3.596], [-2.556, 5.114, -3.608], [2.557, 2.556, -3.607], [2.566, 5.104, -3.606], [-0.004, 5.105, -3.609], [-0.003, 7.667, -3.606], [0.0, 1.278, -2.71], [0.0, 3.832, -2.71], [-2.555, 3.832, -2.71], [-2.555, 6.387, -2.71], [2.555, 3.832, -2.71], [2.555, 6.387, -2.71], [0.0, 6.387, -2.71], [0.0, 8.942, -2.71], [-3.832, 3.832, -1.807], [1.278, 1.278, -1.807], [3.832, 6.387, -1.807], [-1.278, 3.832, -1.807], [-1.278, 6.387, -1.807], [3.832, 3.832, -1.807], [1.278, 3.832, -1.807], [1.278, 6.387, -1.807], [-3.832, 5.11, -0.903], [1.278, 2.555, -0.903], [-1.278, 2.555, -0.903], [-1.278, 5.11, -0.903], [-1.278, 7.665, -0.903], [3.832, 5.11, -0.903], [1.278, 5.11, -0.903], [1.278, 7.665, -0.903], [-2.555, 2.555, 0.0], [-2.555, 5.11, 0.0], [5.11, 5.11, 0.0], [0.0, 2.555, 0.0], [0.0, 5.11, 0.0], [0.0, 7.665, 0.0], [2.555, 2.555, 0.0], [2.555, 5.11, 0.0], [-2.555, 3.832, 0.903], [-2.555, 6.387, 0.903], [0.0, 1.278, 0.903], [0.0, 3.832, 0.903], [0.0, 6.387, 0.903], [0.0, 8.942, 0.903], [2.555, 3.832, 0.903], [2.555, 6.387, 0.903], [3.832, 6.387, 1.807], [-1.278, 3.832, 1.807], [-3.832, 3.832, 1.807], [1.278, 1.278, 1.807], [1.278, 3.832, 1.807], [1.278, 6.387, 1.807], [-1.278, 6.387, 1.807], [3.832, 3.832, 1.807], [-1.278, 2.555, 2.71], [-1.278, 5.11, 2.71], [-3.832, 5.11, 2.71], [1.278, 2.555, 2.71], [1.278, 5.11, 2.71], [1.278, 7.665, 2.71], [-1.278, 7.665, 2.71], [3.832, 5.11, 2.71], [5.121, 5.116, 3.611], [-0.006, 2.551, 3.613], [2.557, 7.665, 3.605], [-2.552, 5.109, 3.612], [2.561, 2.555, 3.603], [2.557, 5.11, 3.597], [-0.013, 5.112, 3.61], [0.001, 7.664, 3.606], [2.557, 3.828, 4.491], [2.553, 6.386, 4.499], [-0.028, 3.823, 4.51], [-2.553, 3.837, 4.512], [0.01, 8.947, 4.509], [-0.012, 6.392, 4.516], [-2.555, 6.384, 4.515], [0.008, 1.278, 4.53], [1.262, 3.827, 5.354], [1.272, 6.38, 5.382], [3.847, 3.861, 5.388], [3.827, 6.381, 5.412], [-3.815, 3.848, 5.408], [-1.299, 3.825, 5.43], [-1.295, 6.395, 5.429], [-3.808, 6.387, 5.446], [1.251, 5.071, 6.225], [1.291, 7.699, 6.289], [3.828, 5.126, 6.295], [1.306, 2.574, 6.319], [-1.291, 7.664, 6.336], [-1.315, 2.555, 6.356], [-3.803, 5.104, 6.374], [-1.293, 5.123, 6.375], [2.559, 2.993, 7.055], [2.508, 7.424, 7.122], [2.501, 4.894, 7.131], [0.057, 5.071, 7.232], [-2.541, 5.018, 7.245], [0.007, 7.691, 7.257], [0.055, 2.573, 7.295], [5.08, 5.12, 7.321], [0.354, 6.398, 8.052], [-0.141, 8.942, 8.095], [0.04, 3.831, 8.126], [0.038, 1.301, 8.136], [1.962, 6.28, 8.324], [-2.524, 4.707, 8.639], [3.161, 4.173, 9.372], [-1.128, 2.408, 9.45], [-3.375, 6.361, 9.535], [1.049, 8.344, 9.596], [-0.215, 5.23, 9.666], [2.022, 6.255, 11.094], [-1.164, 7.333, 11.275], [0.942, 3.215, 11.289], [-0.071, 0.147, 11.298], [-2.144, 4.26, 11.335], [2.987, 4.254, 12.79], [-1.117, 2.198, 12.805], [0.921, 8.321, 12.829], [-3.172, 6.32, 12.851], [-0.073, 5.282, 12.836], [0.927, 3.238, 14.454], [-0.097, 0.164, 14.475], [-1.112, 7.319, 14.451], [-2.139, 4.254, 14.437], [1.958, 6.291, 14.414], [-1.113, 2.215, 16.04], [2.974, 4.25, 16.036], [-3.156, 6.3, 16.057], [0.93, 8.342, 16.039], [-0.092, 5.273, 16.036], [0.93, 3.232, 17.619], [-0.086, 0.175, 17.655], [-1.115, 7.318, 17.615], [-2.142, 4.261, 17.605], [1.948, 6.298, 17.606]]}, "structure_relaxed_in_r2scan": {"lattice_angstrom": [[5.11, 5.11, 0.0], [-5.11, 5.11, 0.0], [-1.455, 3.284, 32.092]], "species": ["Sc", "Sc", "Sc", "Sc", "Sc", "Rh", "Rh", "Rh", "Rh", "Rh", "Sc", "Sc", "Sc", "Sc", "Sc", "N", "N", "B", "N", "N", "N", "N", "B", "B", "B", "B", "B", "B", "B", "B", "N", "N", "N", "N", "N", "N", "N", "N", "B", "B", "B", "B", "B", "B", "B", "B", "N", "N", "N", "N", "N", "N", "N", "N", "B", "B", "B", "B", "B", "B", "B", "B", "N", "N", "N", "N", "N", "N", "N", "N", "B", "B", "B", "B", "B", "B", "B", "B", "N", "N", "N", "N", "N", "N", "N", "N", "B", "B", "B", "B", "B", "B", "B", "B", "N", "N", "N", "N", "N", "N", "N", "N", "B", "B", "B", "B", "B", "B", "B", "B", "N", "N", "N", "N", "N", "N", "N", "N", "B", "B", "B", "B", "B", "B", "B", "B", "N", "N", "N", "N", "N", "N", "N", "N", "B", "B", "B", "B", "B", "B", "B", "B", "N", "N", "N", "N", "N", "N", "N", "N", "B", "B", "B", "B", "B", "B", "B", "B", "N", "N", "N", "N", "B", "N", "Sc", "Sc", "Sc", "Sc", "Sc", "Rh", "Rh", "Rh", "Rh", "Rh", "Sc", "Sc", "Sc", "Sc", "Sc", "Rh", "Rh", "Rh", "Rh", "Rh", "Sc", "Sc", "Sc", "Sc", "Sc", "Rh", "Rh", "Rh", "Rh", "Rh"], "cartesian_positions_angstrom": [[1.349, 1.968, -12.905], [2.378, 5.084, -12.894], [-0.644, 6.08, -12.856], [0.351, 9.135, -12.836], [-1.704, 3.017, -12.836], [-2.686, 5.049, -11.42], [-1.74, 8.12, -11.406], [-0.696, 0.93, -11.425], [0.342, 4.045, -11.422], [1.402, 7.165, -11.194], [2.412, 4.954, -9.697], [-0.698, 6.217, -9.576], [1.334, 1.714, -9.616], [0.094, 9.13, -9.454], [-1.631, 3.255, -9.445], [-2.069, 7.652, -8.658], [-0.013, 2.608, -8.489], [1.324, 7.086, -8.333], [-3.848, 5.115, -8.166], [3.824, 5.126, -8.149], [-1.293, 4.994, -8.098], [1.248, 5.474, -8.082], [-2.573, 5.098, -7.336], [-0.012, 0.055, -7.311], [-2.426, 7.683, -7.272], [-0.041, 5.117, -7.252], [2.596, 5.167, -7.254], [-0.01, 2.581, -7.123], [0.261, 7.62, -7.095], [2.316, 7.617, -7.073], [2.544, 3.827, -6.396], [-2.55, 6.419, -6.384], [0.004, 8.924, -6.349], [-2.572, 3.81, -6.325], [-0.003, 1.296, -6.319], [0.014, 3.839, -6.306], [-0.028, 6.392, -6.275], [2.585, 6.38, -6.259], [1.29, 1.297, -5.437], [-1.27, 8.93, -5.442], [1.285, 3.824, -5.422], [-1.293, 6.399, -5.414], [-1.286, 3.832, -5.41], [-3.836, 3.84, -5.404], [-1.265, 1.284, -5.387], [1.278, 6.366, -5.37], [-3.833, 5.119, -4.522], [1.286, 2.56, -4.512], [-1.291, 5.112, -4.519], [3.838, 5.096, -4.524], [-1.29, 7.673, -4.513], [1.277, 5.098, -4.508], [1.278, 7.661, -4.501], [-1.271, 2.56, -4.495], [5.106, 5.108, -3.612], [0.004, 2.56, -3.604], [-2.556, 2.556, -3.601], [-2.555, 5.114, -3.611], [2.555, 2.555, -3.606], [2.558, 5.104, -3.61], [-0.008, 5.104, -3.608], [0.0, 7.667, -3.61], [0.0, 1.278, -2.71], [0.0, 3.832, -2.71], [-2.555, 3.832, -2.71], [-2.555, 6.387, -2.71], [2.555, 3.832, -2.71], [2.555, 6.387, -2.71], [0.0, 6.387, -2.71], [0.0, 8.942, -2.71], [-3.832, 3.832, -1.807], [1.278, 1.278, -1.807], [3.832, 6.387, -1.807], [-1.278, 3.832, -1.807], [-1.278, 6.387, -1.807], [3.832, 3.832, -1.807], [1.278, 3.832, -1.807], [1.278, 6.387, -1.807], [-3.832, 5.11, -0.903], [1.278, 2.555, -0.903], [-1.278, 2.555, -0.903], [-1.278, 5.11, -0.903], [-1.278, 7.665, -0.903], [3.832, 5.11, -0.903], [1.278, 5.11, -0.903], [1.278, 7.665, -0.903], [-2.555, 2.555, 0.0], [-2.555, 5.11, 0.0], [5.11, 5.11, 0.0], [0.0, 2.555, 0.0], [0.0, 5.11, 0.0], [0.0, 7.665, 0.0], [2.555, 2.555, 0.0], [2.555, 5.11, 0.0], [-2.555, 3.832, 0.903], [-2.555, 6.387, 0.903], [0.0, 1.278, 0.903], [0.0, 3.832, 0.903], [0.0, 6.387, 0.903], [0.0, 8.942, 0.903], [2.555, 3.832, 0.903], [2.555, 6.387, 0.903], [3.832, 6.387, 1.807], [-1.278, 3.832, 1.807], [-3.832, 3.832, 1.807], [1.278, 1.278, 1.807], [1.278, 3.832, 1.807], [1.278, 6.387, 1.807], [-1.278, 6.387, 1.807], [3.832, 3.832, 1.807], [-1.278, 2.555, 2.71], [-1.278, 5.11, 2.71], [-3.832, 5.11, 2.71], [1.278, 2.555, 2.71], [1.278, 5.11, 2.71], [1.278, 7.665, 2.71], [-1.278, 7.665, 2.71], [3.832, 5.11, 2.71], [5.118, 5.115, 3.613], [-0.004, 2.553, 3.616], [2.559, 7.664, 3.606], [-2.555, 5.111, 3.612], [2.56, 2.556, 3.61], [2.557, 5.105, 3.61], [-0.01, 5.113, 3.613], [-0.005, 7.668, 3.608], [2.564, 3.822, 4.505], [2.553, 6.391, 4.503], [-0.016, 3.825, 4.522], [-2.544, 3.838, 4.514], [0.016, 8.949, 4.514], [-0.015, 6.395, 4.515], [-2.557, 6.385, 4.522], [0.006, 1.279, 4.528], [1.276, 3.824, 5.383], [1.26, 6.375, 5.38], [3.852, 3.845, 5.41], [3.835, 6.38, 5.416], [-3.812, 3.844, 5.411], [-1.292, 3.821, 5.444], [-1.298, 6.398, 5.44], [-3.813, 6.39, 5.452], [1.263, 5.08, 6.248], [1.285, 7.691, 6.285], [3.831, 5.126, 6.306], [1.3, 2.577, 6.33], [-1.284, 7.662, 6.34], [-1.309, 2.549, 6.372], [-3.798, 5.1, 6.371], [-1.28, 5.118, 6.381], [2.566, 2.864, 7.182], [2.501, 7.405, 7.118], [2.515, 5.048, 7.128], [0.066, 5.074, 7.238], [-2.534, 5.022, 7.244], [0.003, 7.703, 7.243], [0.06, 2.565, 7.29], [5.097, 5.114, 7.314], [0.351, 6.416, 8.066], [-0.118, 8.948, 8.1], [0.043, 3.825, 8.153], [0.042, 1.291, 8.142], [1.945, 6.315, 8.361], [-2.517, 4.744, 8.643], [3.152, 4.146, 9.322], [-1.117, 2.406, 9.427], [-3.373, 6.4, 9.493], [1.065, 8.395, 9.591], [-0.275, 5.271, 9.64], [2.033, 6.258, 11.092], [-1.166, 7.346, 11.278], [0.941, 3.253, 11.28], [-0.076, 0.168, 11.291], [-2.143, 4.27, 11.341], [2.988, 4.264, 12.742], [-1.107, 2.205, 12.759], [0.928, 8.328, 12.784], [-3.173, 6.326, 12.804], [-0.07, 5.296, 12.8], [0.933, 3.246, 14.419], [-0.092, 0.166, 14.437], [-1.106, 7.326, 14.426], [-2.128, 4.256, 14.401], [1.966, 6.296, 14.398], [-1.102, 2.212, 16.005], [2.979, 4.252, 16.002], [-3.152, 6.301, 16.01], [0.936, 8.35, 15.994], [-0.089, 5.276, 15.995], [0.936, 3.23, 17.566], [-0.082, 0.175, 17.605], [-1.112, 7.319, 17.568], [-2.133, 4.254, 17.55], [1.959, 6.3, 17.586]]}}], "notes_on_the_results": {"notes": ["the search could add or remove atoms at the chemical potentials given, as if from a reservoir, and the interface energy includes what that gained; had the two crystals been their only source, with pure elements left over, the same cells would give 4.07 J/m², or less if those elements reacted in turn"]}, "run_times": ["structure search with the learned potential PET-MAD (194 atoms): 1,424 s on 16 vCPUs (AMD EPYC).", "r²SCAN relaxation in our DFT code (194 atoms): 169 s on 16 vCPUs (AMD EPYC).", "r²SCAN single point in our DFT code (194 atoms): 457 s on 16 vCPUs (AMD EPYC)."]}